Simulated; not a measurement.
{"formula": "KLuBeTe3", "space_group": "Cmcm", "property": "Bader charges", "method": {"name": "r²SCAN+rVV10, with Bader's analysis of the density", "program": "our DFT code", "known_error": "In our tests on over 100 crystals, our DFT code's and VASP's mean charges of an element differed by 0.01 e in the median, and by about 0.3 e at most, in perchlorates, where our DFT code's match a calculation with all the electrons."}, "notes": ["Sites are numbered by element in the order of the structure's list, and are given only where an element's atoms differ by 0.05 e or more.", "A Bader charge is not an oxidation state: in a salt it's usually smaller, and in an alloy it also counts how the atoms share the space.", "Our own script averages the atoms' charges, and gives any maximum of the density on a bond between two like atoms of a non-metal or metalloid to those atoms.", "The values leave out spin–orbit coupling.", "The remaining notes are on the crystal's structure and ground state.", "The gap in r²SCAN+rVV10 is typically 20 to 30% too narrow, by our tests.", "With spin–orbit coupling a gap in r²SCAN+rVV10 is usually too narrow, so it needn't be nearer the real one than the gap without."], "structure": {"cell": {"a": 4.208, "b": 15.371, "c": 11.331}, "sites": [["K", "4c", 0, 0.2547, 0.25], ["Lu", "4a", 0, 0, 0], ["Be", "4c", 0, 0.5383, 0.25], ["Te", "4c", 0, 0.9379, 0.25], ["Te", "8f", 0, 0.3716, 0.5701]], "relaxed_in": "r²SCAN+rVV10", "starting_structure": "a calculated one from the Open Quantum Materials Database"}, "values": {"mean_charges_e": {"K": 0.81, "Lu": 1.81, "Be": 1.53, "Te": -1.38}, "charges_of_unlike_sites_e": {"Te1": -1.42, "Te2": -1.37}, "mean_basin_volumes_Å3": {"K": 22.2, "Lu": 15.3, "Be": 3.4, "Te": 47.4}}, "ground_state": {"method": "r²SCAN+rVV10", "program": "our DFT code", "energy_above_hull_meV_per_atom": 42, "magnetic_order": "none"}, "run_times": {"this_property": ["Our DFT code, r²SCAN+rVV10 single point with Bader charges (12 atoms, 120 k-points): 53 s on 4 vCPUs (Intel Xeon)."]}}